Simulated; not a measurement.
{"formula": "C10H12ClN3O", "space_group": "P-1", "property": "Bader charges", "method": {"name": "r²SCAN+rVV10, with Bader's analysis of the density", "program": "our DFT code", "known_error": "In our tests on over 100 crystals, our DFT code's and VASP's mean charges of an element differed by 0.01 e in the median, and by about 0.3 e at most, in perchlorates, where our DFT code's match a calculation with all the electrons."}, "notes": ["Sites are numbered by element in the order of the structure's list, and are given only where an element's atoms differ by 0.05 e or more.", "A Bader charge is not an oxidation state: in a salt it's usually smaller, and in an alloy it also counts how the atoms share the space.", "Our own script averages the atoms' charges, and gives any maximum of the density on a bond between two like atoms of a non-metal or metalloid to those atoms.", "The remaining notes are on the crystal's structure and ground state.", "In a crystal of molecules, the gap in r²SCAN+rVV10 was typically 35 to 45% narrower than by G₀W₀ in our tests."], "values": {"mean_charges_e": {"C": 0.38, "H": 0.18, "O": -1.26, "N": -1.32, "Cl": -0.78}, "charges_of_unlike_sites_e": {"C1": -0.03, "C2": -0.01, "C3": 0.32, "C4": -0.03, "C5": -0.02, "C6": 1.22, "C7": -0.01, "C8": -0.02, "C9": 2.01, "C10": 0.36, "H1": 0.55, "H2": 0.09, "H3": 0.06, "H4": 0.09, "H5": 0.12, "H6": 0.09, "H7": 0.04, "H8": 0.09, "H9": 0.5, "H10": 0.04, "H11": 0.07, "H12": 0.48, "N1": -1.29, "N2": -1.36, "N3": -1.31}, "mean_basin_volumes_Å3": {"C": 9.0, "H": 5.5, "O": 17.0, "N": 13.3, "Cl": 34.3}}, "structure": {"cell": {"a": 6.986, "b": 7.813, "c": 10.041, "alpha": 89.04, "beta": 71.56, "gamma": 73.22}, "sites": [["C", "2i", 0.0184, 0.0013, 0.2525], ["C", "2i", 0.0269, 0.1222, 0.6511], ["C", "2i", 0.0701, 0.7996, 0.7373], ["C", "2i", 0.0778, 0.6968, 0.3066], ["C", "2i", 0.166, 0.9434, 0.1181], ["C", "2i", 0.177, 0.1028, 0.0435], ["C", "2i", 0.2218, 0.6395, 0.1713], ["C", "2i", 0.2684, 0.7626, 0.0745], ["C", "2i", 0.3142, 0.2548, 0.8385], ["C", "2i", 0.4701, 0.3579, 0.614], ["H", "2i", 0.0115, 0.3721, 0.0931], ["H", "2i", 0.0355, 0.7339, 0.6559], ["H", "2i", 0.0471, 0.5966, 0.38], ["H", "2i", 0.142, 0.0824, 0.5465], ["H", "2i", 0.241, 0.7566, 0.7194], ["H", "2i", 0.297, 0.4972, 0.1435], ["H", "2i", 0.3321, 0.4115, 0.5798], ["H", "2i", 0.3787, 0.7193, 0.9687], ["H", "2i", 0.398, 0.9782, 0.8567], ["H", "2i", 0.3943, 0.6985, 0.4792], ["H", "2i", 0.4972, 0.4655, 0.6665], ["H", "2i", 0.4846, 0.9153, 0.3303], ["O", "2i", 0.2131, 0.4064, 0.8952], ["N", "2i", 0.0423, 0.2454, 0.1248], ["N", "2i", 0.3039, 0.1007, 0.912], ["N", "2i", 0.4439, 0.2165, 0.706], ["Cl", "2i", 0.3932, 0.2123, 0.308]], "relaxed_in": "r²SCAN+rVV10", "starting_structure": "a measured one from the Crystallography Open Database"}, "ground_state": {"method": "r²SCAN+rVV10", "program": "our DFT code", "energy_above_hull_meV_per_atom": 151, "magnetic_order": "none"}, "run_times": {"this_property": ["Our DFT code, r²SCAN+rVV10 single point with Bader charges (54 atoms, 90 k-points): 33 s on 16 vCPUs (AMD EPYC)."]}}